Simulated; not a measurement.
{"formula": "WCo2Rh", "space_group": "Amm2", "property": "Bader charges", "method": {"name": "r²SCAN, with Bader's analysis of the density", "program": "our DFT code", "known_error": "In our tests on over 100 crystals, our DFT code's and VASP's mean charges of an element differed by 0.01 e in the median, and by about 0.3 e at most, in perchlorates, where our DFT code's match a calculation with all the electrons."}, "notes": ["A Bader charge is not an oxidation state: in a salt it's usually smaller, and in an alloy it also counts how the atoms share the space.", "Our own script averages the atoms' charges, and gives any maximum of the density on a bond between two like atoms of a non-metal or metalloid to those atoms.", "Electrons between the atoms, as in an electride, count as an atom's unless the density has a maximum there.", "The values leave out spin–orbit coupling.", "The remaining notes are on the crystal's structure and ground state.", "r²SCAN puts the magnetic metals Cr, Fe and Co too low in energy beside many of their compounds, so one that has been made can seem unstable, most of all where that element is among its competing phases.", "r²SCAN can give a metal moments that are too large, or that the real one lacks, and can choose the wrong order."], "structure": {"cell": {"a": 4.219, "b": 5.251, "c": 9.073}, "sites": [["W", "2a", 0, 0, 0], ["W", "2b", 0.5, 0, 0.3419], ["Co", "2a", 0, 0, 0.5077], ["Co", "2b", 0.5, 0, 0.838], ["Co", "4d", 0, 0.2478, 0.7603], ["Rh", "4e", 0.5, 0.2453, 0.5928]], "relaxed_in": "r²SCAN", "starting_structure": "a calculated one from the Open Quantum Materials Database"}, "values": {"mean_charges_e": {"W": 0.84, "Co": -0.1, "Rh": -0.65}, "mean_basin_volumes_Å3": {"W": 13.6, "Co": 11.0, "Rh": 14.6}}, "ground_state": {"method": "r²SCAN", "program": "our DFT code", "energy_above_hull_meV_per_atom": 90, "magnetic_order": "antiferromagnetic"}, "run_times": {"this_property": ["Our DFT code, r²SCAN single point with Bader charges (16 atoms, 432 k-points, spin-polarised): 62 s on 16 vCPUs (AMD EPYC)."]}}